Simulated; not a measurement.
{"formula": "NaInGe2O6", "space_group": "C2/c", "property": "band gap under pressure", "method": {"name": "r²SCAN, from cells of slightly less and more volume with the shape and atoms relaxed, at 0 K", "program": "dft", "known_error": "In our tests of r²SCAN on nine mostly stiff crystals without moments, the gap's dE/d ln V was on average 1.0 eV from the measured one and its dE/dP 7 meV per GPa, though a soft crystal's error per GPa can be many times that."}, "notes": ["The remaining notes are on the crystal's structure and ground state.", "The gap in r²SCAN is typically 20 to 30% too narrow, by our tests."], "caution": "Some of these results are doubtful; see the notes after them.", "structure": {"cell": {"a": 10.258, "b": 9.156, "c": 5.605, "beta": 107.2}, "sites": [["Na", "4e", 0, 0.1956, 0.25], ["In", "4e", 0, 0.6006, 0.25], ["Ge", "8f", 0.2089, 0.091, 0.7539], ["O", "8f", 0.1124, 0.4169, 0.1435], ["O", "8f", 0.1403, 0.0206, 0.9856], ["O", "8f", 0.1426, 0.2613, 0.6645]], "relaxed_in": "r²SCAN", "starting_structure": "a measured one from the Crystallography Open Database"}, "values": {"gap_slope_with_pressure_meV_per_GPa": null, "gap_slope_with_log_volume_eV": null, "least_direct_gap_slope_with_log_volume_eV": -3.67, "hydrostatic_bulk_modulus_GPa": 81.2}, "ground_state": {"method": "r²SCAN", "program": "dft", "energy_above_hull_meV_per_atom": 0, "band_gap_eV": 3.28, "magnetic_order": "none"}, "notes_on_the_results": {"notes": ["With 2% less and more volume (steps of 0.02 in ln V), and the shape and atoms relaxed, the pressure changes by +1.68 and −1.57 GPa, which is a bulk modulus of 81.2 GPa. Each 1% of volume changes a by 0.30%, b by 0.45% and c by 0.39%, and the angles too.", "The r²SCAN gap changes by +55 meV when squeezed and by −67 meV when stretched. Those make no single slope, as the top of the valence bands moves to another k-point when stretched. The squeezed side alone gives a dE/d ln V of −2.73 eV and the stretched side −3.36, and neither counts as a result.", "The least direct gap changes by +71 meV when squeezed and by −76 meV when stretched, so its dE/d ln V is −3.67 eV and its dE/dP is 45.1 meV per GPa."]}, "run_times": {"this_property": ["r²SCAN relaxation in a fixed cell, 9 runs (20 atoms, 168 k-points): from 13 s (4 steps) to 32 s (6 steps) on 16 vCPUs (AMD EPYC), summing to 3.6 min.", "r²SCAN single point with band energies, 3 runs (20 atoms, 36 k-points): from 7 s (bands at 58 k-points) to 10 s (bands at 61 k-points) on 16 vCPUs (AMD EPYC), summing to 26 s.", "Together these used 65 vCPU-minutes."]}}